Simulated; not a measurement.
{"film": "amorphous Al₂SiO₅", "guest": "Rh", "method": "Plane-wave PAW DFT in our DFT code, at Γ, in fixed periodic cells with one added atom of the guest. Many starts were proposed by a learned potential, and r²SCAN found every structure here, with a cutoff of 330 eV, coarse grids and a held total spin. Energies are single points at those structures, with a free spin and the program's search for lower electronic states, in r²SCAN, r²SCAN+rVV10 and PBEsol at 570 eV, and in HSE06 and DD-PBE0 at 510 eV. (The cutoffs are smooth, and the program's warnings quote their upper ends, 10% higher.) Another method may prefer another site, spin or path than r²SCAN's. DD-PBE0 is PBE0 with 1/ε∞ of exact exchange, here 0.39. A full shell with a wide gap was tested for a magnetic state only in r²SCAN. There is no spin–orbit coupling, and no thermal or zero-point term. A cell's highest filled and lowest empty Kohn–Sham levels are given where they lie at the guest, shifted for its images, which can put them outside the gap.", "cells": "The film is modelled by 6 periodic cells, with no surface, which were chosen from 8 for a low energy, a wide gap and few dangling bonds. First the learned potential PET-MAD-S 1.6 quenched them from the melt at a median rate of about 70 K/ps, with springs to keep hot anions from pairing. r²SCAN, in an earlier build of our DFT code, then aged each by keeping whichever of over 100 local disturbances lowered it, and r²SCAN+rVV10 relaxed it to zero stress. This record uses 2 of them.", "check_against_measurements": "We found no measured energy of solution or charge level to check these against. Ten ions' bonds in silica, two silicate glasses and As₂Se₃ were a mean of 3.7% from those in X-ray absorption, and mostly too long, which missed our mark of 3%. The measured ions have compensating charges nearby, which these lack, and six are in a glass of another composition.", "known_errors": "Cells scatter by a median 0.14 eV, and in 10 trials another seed's first search moved the stablest energy by a mean of 0.15 eV (each about 6% of a typical one), and at worst by 0.65 eV. In cells four times as large, 9 energies at charge +1 moved by a mean of 0.02 eV (about 1%), 16 at +2 by 0.10 eV (2%), and 10 at higher charges by 0.25 eV (5%), and at worst by 0.53 eV. About a tenth of charged sites have a potential that is centred away from the guest, and can be further off. VASP's r²SCAN, at the same structures, differed from 21 energies of solution by a mean of 0.04 eV (1.5%). A search twice as hard found a site over 0.1 eV lower for 16 of 81 charges, and ended that much higher for 3. Real films have rarer and deeper sites, and other defects, than a few small cells do, and their density may differ.", "film_alone": {"atoms_in_a_cell": {"Al": 28, "O": 70, "Si": 14}, "density_g_per_cm3": 2.85, "r²SCAN_permittivity_at_Γ_as_a_median_of_three_cells": {"static": 6.53, "optical": 2.55}, "gap_at_Γ_eV": {"r²SCAN": 4.64, "r²SCAN+rVV10": 4.55, "PBEsol": 3.92, "HSE06": 5.75, "DD-PBE0": 7.94}}, "definitions": "An energy of solution is that of moving one atom from its own crystal (fcc Rh, relaxed in each semilocal method on a dense mesh), or from the vacuum, to the lowest site found in a cell. Any electrons go to or from the middle of that method's gap. A real contact sets another Fermi level, and each eV higher adds the charge × 1 eV, so a negative energy needn't mean that the metal dissolves. A charge is the whole cell's, and needn't be the guest's oxidation state. Its images are corrected by Kumagai and Oba's scheme. Charges from −1 to +3 were tried. A learned potential relaxed over 100 starts in a cell, in its voids and its bonds, and at each charge r²SCAN relaxed the lowest few and some others. In cell 1 r²SCAN also started from low sites found there for Mo and In. In cell 2 r²SCAN also started from low sites found there for Ni, In and Ga. The guest replaces no atom, so a slow reaction with the film could end lower. A charge has values only if r²SCAN leaves no loose electron, hole or spin in the film in at least half of the cells, though the film's own bonds may take up or give a pair of electrons. A level under 0 or over the gap lies in a band. Two of the film's atoms count as bonded up to 0.33 Å over their covalent radii's sum, unless both are Si, Ge, B or P and they share two or more N, O or C neighbours. A bond is listed as broken or made only if their distance also changes by over 0.5 Å, and a metal's contacts with metals, Si or Ge aren't listed.", "stablest_charge_at_mid-gap": {"r²SCAN": "+1", "r²SCAN+rVV10": "+1", "PBEsol": "+1", "HSE06": "+1", "DD-PBE0": "+1"}, "its_mean_energy_of_solution_eV": {"from_its_crystal": {"r²SCAN": 2.65, "r²SCAN+rVV10": 2.56, "PBEsol": 3.05}, "from_the_free_atom": {"r²SCAN": -2.76, "r²SCAN+rVV10": -3.23, "PBEsol": -3.62, "HSE06": -2.5, "DD-PBE0": -2.6}}, "references'_moments_μB": {"the_free_atom": 3.0}, "mean_charge_levels_over_the_valence_edge_eV": {"r²SCAN": {"+3/+2": 0.25, "+2/+1": 1.34, "+1/0": 2.61, "0/−1": 2.89}, "r²SCAN+rVV10": {"+3/+2": 0.26, "+2/+1": 1.34, "+1/0": 2.63, "0/−1": 2.87}, "PBEsol": {"+3/+2": 0.37, "+2/+1": 1.13, "+1/−1": 2.28}, "HSE06": {"+3/+2": 0.98, "+2/+1": 2.15, "+1/0": 3.54, "0/−1": 3.89}, "DD-PBE0": {"+3/+2": 2.07, "+2/+1": 3.44, "+1/0": 4.97, "0/−1": 5.43}}, "methods_agree_on": {"the_stablest_charge": true, "the_sign_from_its_crystal": true, "the_sign_from_the_free_atom": true}, "by_charge": {"−1": {"mean_from_its_crystal_eV": {"r²SCAN": 3.51, "r²SCAN+rVV10": 3.5, "PBEsol": 3.7}, "mean_from_the_free_atom_eV": {"r²SCAN": -1.9, "r²SCAN+rVV10": -2.29, "PBEsol": -2.98, "HSE06": -0.81, "DD-PBE0": -0.14}, "r²SCAN_lowest_sites": {"cell 1": {"from_its_crystal_eV": 3.52, "charge_correction_in_that_eV": 0.26, "film's_bonds_changed": {"broken": {"Al–O": 3, "Si–O": 1}, "made": {"Al–O": 3}}, "neighbours_Å": "O 2.01, O 2.14, Si 2.21, Al 2.29", "guest's_Bader_charge_e": -0.68, "cell's_moment_μB": 0, "highest_filled_level": {"over_the_film's_valence_edge_eV": 2.41, "share_on_the_guest": 0.78}, "atoms_within_3.6_Å_of_the_guest_xyz": "O -0.58 -1.42 -1.29; O -0.04 1.08 1.85; Si -1.74 1.18 -0.68; Al -1.56 -0.08 1.68; O 0.83 -2.39 0.96; Al 1.10 2.35 1.33; O -2.71 1.00 0.67; O 1.92 -1.74 -1.45; Al 0.41 -2.89 -0.65; O -0.16 -1.12 2.99; Si -0.27 -1.49 -2.86; O -2.56 0.63 -1.95; O -1.59 2.80 -0.93; Al 0.84 0.35 3.29; O -2.57 -1.67 1.53; O 0.48 -0.27 -3.48; O 2.61 2.36 0.51; Si 0.34 -2.59 2.47"}, "cell 2": {"from_its_crystal_eV": 3.5, "charge_correction_in_that_eV": 0.21, "film's_bonds_changed": {"broken": {"Al–O": 1, "Si–O": 1}, "made": {"Al–O": 2}}, "neighbours_Å": "O 2.09, O 2.15, Si 2.25, Al 2.29, O 2.51", "guest's_Bader_charge_e": -0.64, "cell's_moment_μB": 0, "highest_filled_level": {"over_the_film's_valence_edge_eV": 2.45, "share_on_the_guest": 0.76}, "atoms_within_3.6_Å_of_the_guest_xyz": "O -2.08 -0.12 -0.12; O 2.04 0.14 0.66; Si -0.06 -1.77 -1.39; Al -0.06 -1.36 1.84; O 0.43 2.04 1.39; Si 1.92 1.43 1.69; Al -2.45 -1.92 0.19; O -1.60 -2.09 1.74; O 0.21 -1.29 -2.91; O -1.62 -2.39 -1.51; O 1.58 -2.03 2.15; O 1.83 0.71 -2.73; O -0.14 -0.37 3.35; Al 2.96 -1.42 0.95; O 0.82 -3.11 -1.15; Al -3.39 0.98 0.09"}}}, "0": {"mean_from_its_crystal_eV": {"r²SCAN": 2.94, "r²SCAN+rVV10": 2.91, "PBEsol": 3.39}, "mean_from_the_free_atom_eV": {"r²SCAN": -2.47, "r²SCAN+rVV10": -2.88, "PBEsol": -3.28, "HSE06": -1.83, "DD-PBE0": -1.6}, "r²SCAN_lowest_sites": {"cell 1": {"from_its_crystal_eV": 3.17, "film's_bonds_changed": {"made": {"Al–O": 1}}, "neighbours_Å": "O 2.17, O 2.23, Al 2.34, O 2.40, O 2.67", "guest's_Bader_charge_e": 0.01, "cell's_moment_μB": 1.0, "guest's_Hirshfeld_moment_μB": 0.94, "highest_filled_level": {"over_the_film's_valence_edge_eV": 2.85, "share_on_the_guest": 0.84}, "atoms_within_3.6_Å_of_the_guest_xyz": "O 1.07 -1.15 -1.51; O -1.48 0.82 1.45; Al -1.92 -0.88 1.01; O 0.85 -0.33 2.22; O -1.14 -0.13 -2.41; Si 0.19 -0.94 -2.87; O -0.17 3.03 -0.08; O -2.74 -1.61 -0.43; O -1.21 -1.98 2.32; O 3.01 1.49 -0.78; Si -0.05 -1.23 3.24; Al 2.04 -2.55 -1.20; Si 1.78 0.89 2.87; Al -2.87 -0.36 -2.04"}, "cell 2": {"from_its_crystal_eV": 2.71, "film's_bonds_changed": "none", "neighbours_Å": "O 2.04, O 2.14, Al 2.70, Al 3.14", "guest's_Bader_charge_e": -0.12, "cell's_moment_μB": 1.0, "guest's_Hirshfeld_moment_μB": 0.92, "highest_filled_level": {"over_the_film's_valence_edge_eV": 1.9, "share_on_the_guest": 0.82}, "lowest_empty_level": {"over_the_film's_valence_edge_eV": 3.59, "share_on_the_guest": 0.81}, "atoms_within_3.6_Å_of_the_guest_xyz": "O -1.58 -1.25 -0.34; O 1.20 1.03 1.45; Al -0.39 1.75 1.84; Al 1.00 -2.16 1.28; Al -2.73 0.01 0.09; O 2.53 -1.14 0.82; O 1.33 2.58 -0.86; O 0.22 -3.09 0.00; Al -0.35 2.93 -1.06; Si 2.57 0.22 1.79; O -0.22 -2.10 2.45; O -0.83 3.09 0.69; O -1.74 0.87 2.67; O 0.84 -2.09 -2.42; O -2.93 1.73 0.13; O 0.06 0.19 -3.48; O 2.51 -0.24 -2.47; Al -1.84 -3.00 -0.37"}}}, "+1": {"mean_from_its_crystal_eV": {"r²SCAN": 2.65, "r²SCAN+rVV10": 2.56, "PBEsol": 3.05}, "mean_from_the_free_atom_eV": {"r²SCAN": -2.76, "r²SCAN+rVV10": -3.23, "PBEsol": -3.62, "HSE06": -2.5, "DD-PBE0": -2.6}, "r²SCAN_lowest_sites": {"cell 1": {"from_its_crystal_eV": 2.54, "charge_correction_in_that_eV": 0.15, "film's_bonds_changed": {"broken": {"Al–O": 2}, "made": {"Al–O": 2, "Si–O": 1}}, "neighbours_Å": "O 2.25, O 2.25, O 2.41, O 2.49", "guest's_Bader_charge_e": 0.66, "cell's_moment_μB": 2.0, "guest's_Hirshfeld_moment_μB": 1.72, "highest_filled_level": {"over_the_film's_valence_edge_eV": 1.74, "share_on_the_guest": 0.88}, "lowest_empty_level": {"over_the_film's_valence_edge_eV": 3.76, "share_on_the_guest": 0.8}, "atoms_within_3.6_Å_of_the_guest_xyz": "O -0.42 1.86 1.18; O 1.96 -0.29 1.06; O 0.78 -2.17 -0.69; O 0.24 2.07 -1.37; O 0.33 -1.87 2.05; Al 0.60 2.93 0.16; Al 1.96 -2.18 0.87; O -3.09 -0.02 -0.28; Si -0.45 1.56 -2.73; Al -0.94 -2.90 -0.95; O -2.23 -0.86 2.12; Si -1.26 -2.19 1.96; O -1.78 0.58 -2.60; O 0.47 0.26 -3.30; O -1.88 -1.87 -2.08; Si -0.32 1.83 2.84; O -1.64 -2.92 0.60; Al 1.64 -0.58 2.97; O 2.35 2.52 0.48; O 0.44 0.60 3.42; Al 3.08 1.07 1.29; Al -0.98 -0.94 -3.33"}, "cell 2": {"from_its_crystal_eV": 2.75, "charge_correction_in_that_eV": 0.25, "film's_bonds_changed": "none", "neighbours_Å": "O 2.11, O 2.11, O 2.12, O 2.19", "guest's_Bader_charge_e": 0.47, "cell's_moment_μB": 0, "highest_filled_level": {"over_the_film's_valence_edge_eV": 1.57, "share_on_the_guest": 0.84}, "lowest_empty_level": {"over_the_film's_valence_edge_eV": 3.47, "share_on_the_guest": 0.67}, "atoms_within_3.6_Å_of_the_guest_xyz": "O 0.09 2.11 -0.03; O 2.02 -0.53 0.34; O -2.02 0.57 -0.31; O 0.18 -2.17 -0.18; Si 1.67 -1.77 -0.70; Al -1.62 2.29 0.07; Al -2.67 -0.63 0.81; O 1.77 -1.19 -2.29; Al 1.64 2.81 0.34; Al 2.74 0.10 1.82; O 2.08 1.79 1.84; O 0.11 -1.31 3.07; O -2.30 -0.22 2.43; O -2.21 -0.68 -2.58; Si -1.00 -0.23 3.34; Al -1.21 -3.29 0.21; O -2.67 -2.28 0.18; Al -2.77 0.95 -2.08"}}}, "+2": {"mean_from_its_crystal_eV": {"r²SCAN": 3.62, "r²SCAN+rVV10": 3.49, "PBEsol": 3.89}, "mean_from_the_free_atom_eV": {"r²SCAN": -1.78, "r²SCAN+rVV10": -2.3, "PBEsol": -2.79, "HSE06": -1.78, "DD-PBE0": -2.08}, "r²SCAN_lowest_sites": {"cell 1": {"from_its_crystal_eV": 3.38, "charge_correction_in_that_eV": 0.78, "film's_bonds_changed": {"broken": {"Al–O": 2}, "made": {"Al–O": 2, "Si–O": 1}}, "neighbours_Å": "O 2.00, O 2.05, O 2.23, O 2.50, O 2.65", "guest's_Bader_charge_e": 1.04, "cell's_moment_μB": 1.0, "guest's_Hirshfeld_moment_μB": 0.85, "highest_filled_level": {"over_the_film's_valence_edge_eV": -0.25, "share_on_the_guest": 0.77}, "lowest_empty_level": {"over_the_film's_valence_edge_eV": 1.41, "share_on_the_guest": 0.64}, "atoms_within_3.6_Å_of_the_guest_xyz": "O 1.78 -0.21 0.91; O -0.39 1.73 1.02; O 0.59 -2.00 -0.80; O 0.08 2.02 -1.47; O 0.20 -1.81 1.92; Al 1.85 -2.19 0.76; Al 0.49 2.97 -0.01; O -3.14 -0.05 -0.41; Si -1.40 -2.16 1.85; O -2.36 -0.83 2.01; Al -1.11 -2.88 -1.09; Si -0.43 1.80 2.71; Si -0.59 1.55 -2.87; Al 1.51 -0.57 2.92; O -1.92 0.58 -2.73; Al 2.98 1.16 1.18; O -1.77 -2.88 0.48; O 2.23 2.56 0.30; O 0.30 0.59 3.36; O 0.34 0.26 -3.43; O -2.01 -1.86 -2.23"}, "cell 2": {"from_its_crystal_eV": 3.86, "charge_correction_in_that_eV": 1.01, "film's_bonds_changed": "none", "neighbours_Å": "O 1.98, O 2.06, O 2.07, O 2.21, O 2.50", "guest's_Bader_charge_e": 1.06, "cell's_moment_μB": 1.0, "guest's_Hirshfeld_moment_μB": 0.87, "highest_filled_level": {"over_the_film's_valence_edge_eV": -0.54, "share_on_the_guest": 0.74}, "lowest_empty_level": {"over_the_film's_valence_edge_eV": 1.14, "share_on_the_guest": 0.79}, "atoms_within_3.6_Å_of_the_guest_xyz": "O -1.88 0.61 -0.18; O 1.82 -0.94 0.17; O 0.19 -0.93 -1.84; O -0.50 1.18 1.80; O 0.90 2.33 -0.07; Si -2.10 1.08 1.41; Al 1.21 -2.53 0.73; Al 0.72 2.39 1.71; Al -2.11 1.69 -1.58; Al 1.75 -0.41 -2.56; O -0.19 -3.26 0.07; Si 3.32 -0.49 0.62; O 1.08 -2.14 2.43; Si -0.70 -2.10 -2.61; O -1.08 1.42 -2.93; O 2.54 1.06 -2.07; O -2.61 -0.05 2.37; Al 2.71 2.24 -0.69"}}}, "+3": {"mean_from_its_crystal_eV": {"r²SCAN": 5.69, "r²SCAN+rVV10": 5.5, "PBEsol": 5.47}, "mean_from_the_free_atom_eV": {"r²SCAN": 0.28, "r²SCAN+rVV10": -0.29, "PBEsol": -1.2, "HSE06": 0.12, "DD-PBE0": -0.18}, "r²SCAN_lowest_sites": {"cell 1": {"from_its_crystal_eV": 5.5, "charge_correction_in_that_eV": 1.87, "film's_bonds_changed": {"broken": {"Al–O": 2}, "made": {"Al–O": 3, "Si–O": 1}}, "neighbours_Å": "O 1.94, O 2.01, O 2.14, O 2.16, O 2.25", "guest's_Bader_charge_e": 1.34, "cell's_moment_μB": 0, "highest_filled_level": {"over_the_film's_valence_edge_eV": -1.6, "share_on_the_guest": 0.53}, "lowest_empty_level": {"over_the_film's_valence_edge_eV": 0.44, "share_on_the_guest": 0.61}, "atoms_within_3.6_Å_of_the_guest_xyz": "O 1.79 -0.10 0.73; O -0.39 1.71 0.98; O 0.05 -1.48 1.54; O 0.06 1.66 -1.39; O 0.57 -1.97 -0.93; Al 1.88 -2.15 0.60; Al 0.37 3.02 -0.14; Si -1.51 -2.05 1.68; O -3.17 -0.04 -0.53; O -2.48 -0.76 1.92; Si -0.45 1.81 2.67; Si -0.57 1.43 -2.90; Al 1.57 -0.46 2.87; Al -1.15 -2.94 -1.20; O -1.88 -2.80 0.33; O 0.30 0.61 3.33; O 2.17 2.65 0.11; Al 3.00 1.31 1.03; O -1.93 0.51 -2.85; O 0.34 0.18 -3.54"}, "cell 2": {"from_its_crystal_eV": 5.87, "charge_correction_in_that_eV": 2.09, "film's_bonds_changed": {"broken": {"Al–O": 1}}, "neighbours_Å": "O 2.00, O 2.02, O 2.04, O 2.08, O 2.12, O 2.15", "guest's_Bader_charge_e": 1.38, "cell's_moment_μB": 0, "lowest_empty_level": {"over_the_film's_valence_edge_eV": 0.61, "share_on_the_guest": 0.61}, "atoms_within_3.6_Å_of_the_guest_xyz": "O -0.09 -1.72 -1.01; O 1.77 0.37 -0.89; O -1.86 0.00 0.85; O 0.48 1.80 0.94; O 1.22 -1.27 1.18; O -1.20 0.81 -1.59; Al 1.48 -1.16 -1.71; Al -2.49 1.13 -0.36; Al 2.37 1.70 0.27; Al -0.25 3.21 0.04; Si -2.29 0.40 2.41; Al 0.33 1.85 2.79; Si 2.82 -0.99 1.55; O -1.99 2.80 0.01; O -1.01 0.94 3.18; O 3.12 0.60 1.40; Al 0.73 -2.97 1.67; Si -1.10 -2.83 -1.71"}}}}, "doubts": ["Some of these results are doubtful; see the notes after them."], "notes_on_the_results": {"doubts": ["At charge +1, the cells' sites rank quite differently in PBEsol than in r²SCAN, so the mean there is probably too high, and its levels unsure."]}, "run_times": ["the guest's starting places, by geometry alone, 2 runs: 7 s each on 4 vCPUs (Intel Xeon).", "relaxations with a learned potential, and not DFT, 20 runs (113 atoms): 7 to 17 s each on one shared H100.", "relaxations at each charge, in r²SCAN at the searches' cutoff, in our DFT code, 2 runs (113 atoms): 226 to 263 s each on one H100.", "relaxations at each charge, in r²SCAN at the searches' cutoff, in our DFT code, 10 runs (113 atoms): 589 to 1,731 s each on 4 vCPUs (AMD EPYC 9755).", "relaxations of the film with the guest taken out, in r²SCAN at the searches' cutoff, in our DFT code, 5 runs (112 atoms): 130 to 482 s each on 4 vCPUs (AMD EPYC 9755).", "single points in r²SCAN, then r²SCAN+rVV10, then PBEsol, with the search for lower states, in our DFT code, 12 runs (112 to 113 atoms): 40 to 357 s each on 8 vCPUs (AMD EPYC, AMD EPYC 9755).", "single points in HSE06, then DD-PBE0, with the search for lower states, in our DFT code, 2 runs (112 atoms): 13 to 15 s each on one H200.", "single points in r²SCAN, with the search for lower states, in our DFT code, 2 runs (112 atoms): 34 s each on 8 vCPUs (AMD EPYC 9755).", "single points in HSE06, then DD-PBE0, with the search for lower states, in our DFT code, 10 runs (113 atoms): 28 to 47 s each on one H100.", "the free atom in r²SCAN, in our DFT code (1 atoms): 34 s on 8 vCPUs (AMD EPYC).", "the free atom in r²SCAN+rVV10, in our DFT code (1 atoms): 91 s on 8 vCPUs (Intel Xeon).", "the free atom in PBEsol, in our DFT code (1 atoms): 21 s on 8 vCPUs (AMD EPYC).", "the free atom in HSE06, in our DFT code (1 atoms): 59 s on 8 vCPUs (Intel Xeon).", "the free atom in DD-PBE0, in our DFT code (1 atoms): 74 s on 8 vCPUs (AMD EPYC).", "the guest's own crystal, relaxed in r²SCAN, in our DFT code (1 atoms): 12 s on 8 vCPUs (AMD EPYC).", "the guest's own crystal, relaxed in r²SCAN+rVV10, in our DFT code (1 atoms): 25 s on 8 vCPUs (Intel Xeon).", "the guest's own crystal, relaxed in PBEsol, in our DFT code (1 atoms): 13 s on 8 vCPUs (AMD EPYC)."]}